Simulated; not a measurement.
{"material": "amorphous Hf₃₉Zr₂₇La₂₆Al₈ oxynitride with 42% N", "nominal_atomic_percent": {"Al": 3.18, "Hf": 15.52, "La": 10.35, "N": 25.28, "O": 34.91, "Zr": 10.75}, "how_its_cells_were_made": "The learned potential PET-MAD-S 1.6 cooled 6 melts of about 102 atoms (starting temperature 4300 to 4500 K) at 95 to 99 K/ps, with its pressure corrected to DFT's, to 45% of their starting temperature, and then to 300 K in a few ps. VASP, in r²SCAN+rVV10 without spin, then relaxed each glass's atoms and volume at 0 K. Springs kept the hot anions from pairing. So fast a quench leaves more disorder than a real glass has, and the composition may really crystallise or unmix.", "cell": "Number 3 of 6. One cell's values scatter about the glass's.", "atoms_in_the_cell": {"Al": 4, "Hf": 16, "La": 10, "N": 26, "O": 36, "Zr": 11}, "structure": {"method": "A learned potential's quench, last relaxed in r²SCAN+rVV10 by our DFT code.", "cubic_cell_side_angstrom": 11.351, "positions_angstrom": {"Al": [[4.23, 1.96, 3.22], [10.14, 1.07, 5.25], [4.9, 0.57, 8.73], [1.09, 2.77, 7.56]], "Hf": [[10.6, 0.62, 0.99], [9.46, 5.93, 1.07], [3.89, 7.35, 11.02], [7.35, 0.72, 11.0], [9.51, 9.13, 9.86], [6.37, 3.75, 4.87], [9.82, 3.68, 10.2], [4.62, 6.39, 5.81], [2.15, 8.27, 5.69], [4.3, 4.44, 9.05], [6.28, 9.17, 9.6], [0.76, 4.23, 1.46], [3.27, 5.44, 3.02], [4.2, 10.52, 0.78], [4.57, 10.06, 6.37], [10.18, 0.87, 8.66]], "La": [[1.08, 5.95, 9.12], [8.01, 7.06, 4.43], [1.79, 10.01, 9.51], [9.48, 4.26, 6.51], [0.65, 8.31, 1.19], [6.12, 4.87, 1.36], [6.81, 11.28, 3.15], [8.99, 3.06, 2.85], [8.0, 10.57, 6.69], [0.27, 6.2, 4.19]], "N": [[6.11, 7.43, 10.81], [8.34, 4.37, 0.39], [5.24, 2.29, 8.31], [11.08, 3.56, 8.42], [8.24, 1.78, 9.55], [3.43, 6.1, 9.59], [11.03, 5.08, 11.16], [0.88, 0.95, 8.29], [7.73, 10.1, 10.74], [2.54, 3.36, 8.55], [0.37, 0.26, 4.85], [1.72, 4.14, 3.46], [2.66, 9.66, 1.67], [4.59, 4.56, 6.78], [10.84, 1.79, 10.6], [9.87, 10.27, 8.19], [3.56, 0.14, 7.54], [11.3, 2.23, 2.07], [2.92, 6.67, 4.62], [7.74, 8.19, 8.6], [8.1, 4.67, 4.47], [4.87, 0.91, 1.8], [0.68, 8.7, 4.3], [8.97, 7.52, 11.17], [11.26, 10.49, 2.25], [2.95, 10.19, 5.15]], "O": [[6.72, 2.53, 3.31], [5.95, 10.56, 8.1], [4.67, 2.24, 4.9], [4.16, 3.46, 2.22], [1.57, 6.15, 1.91], [7.56, 6.63, 2.04], [9.3, 9.04, 5.58], [10.17, 7.57, 2.71], [4.2, 6.26, 1.34], [5.77, 9.6, 1.53], [4.18, 9.39, 10.31], [5.2, 5.27, 4.04], [5.1, 3.57, 10.87], [10.44, 4.89, 2.54], [5.35, 0.55, 10.51], [2.71, 0.74, 10.86], [0.98, 6.95, 6.8], [9.45, 1.29, 6.84], [1.85, 7.95, 10.57], [2.62, 1.16, 3.31], [1.11, 9.51, 7.22], [3.93, 8.18, 6.85], [10.48, 2.78, 4.83], [8.2, 9.35, 2.75], [8.92, 0.21, 4.34], [8.7, 4.73, 8.81], [10.99, 10.18, 10.87], [7.36, 3.16, 6.58], [6.25, 5.06, 9.02], [8.58, 0.94, 1.27], [9.89, 6.52, 5.99], [2.2, 3.33, 0.25], [1.85, 2.3, 6.04], [6.09, 10.65, 5.24], [6.22, 7.49, 5.64], [10.69, 7.69, 8.9]], "Zr": [[10.14, 9.61, 3.68], [1.43, 2.16, 10.05], [1.01, 2.3, 3.9], [7.03, 3.2, 8.52], [7.43, 8.41, 1.08], [3.99, 2.26, 0.45], [1.65, 0.04, 6.47], [10.66, 8.25, 6.98], [1.79, 10.5, 3.38], [3.89, 2.63, 6.75], [7.68, 6.47, 9.66]]}}, "density": {"method": "The volume that VASP's r²SCAN+rVV10 gave after the learned potential's quench.", "known_error": "It was 4% from the measured density (root mean square) in 45 oxide glasses and dense films.", "g_per_cm3": 7.15}, "thermal_conductivity": {"method": "Calculated by the harmonic theory of Allen and Feldman, in r²SCAN+rVV10 without spin, by our plane-wave PAW DFT code. That relaxed the cell's atoms again at its volume, to 0.003 eV/Å, and found its force constants by perturbation theory, at 500 eV and Γ. They were interpolated to 4×4×4 wavevectors, with the long-ranged forces of the Born charges. A mode's diffusivity sums its couplings to the others by the heat flux, and we gave that sum's delta function a Gaussian's standard deviation of 1 meV, which is four spacings of the lower half of the modes. The modes have Bose–Einstein statistics, and the structure is frozen at every temperature. Anharmonicity, the long free paths of sound waves, any electrons' heat and a film's interfaces are left out.", "known_error": "It usually reads low, and it failed its check on films. For about 55 bulk oxide glasses at room temperature, it gave a median 0.8 of the measured value, and 0.65 to 1.1 for eight in ten. About a quarter of those were measured as diffusivities, which we multiplied by our own heat capacities. For 19 oxide and nitride films the median was 0.8 too, but that range was 0.5 to 1.6, and it predicted the changes between one laboratory's films no better than assuming none. In–Zn and In–Ga–Zn oxides read 0.45 to 0.75, and no oxide of Hf or Zr could be checked. Other temperatures are nearly unchecked, and the cold values can be much lower still, as Si₃N₄'s was at 100 K.", "at_300_k_w_per_m_k": 0.767, "along_x_y_and_z_at_300_k_w_per_m_k": [0.821, 0.749, 0.733], "by_temperature_w_per_m_k": {"100 K": 0.399, "150 K": 0.538, "200 K": 0.64, "250 K": 0.714, "300 K": 0.767, "400 K": 0.833, "500 K": 0.87, "600 K": 0.892}}, "dielectric_response": {"method": "Perturbation theory in r²SCAN+rVV10 by our DFT code, on a shifted 2×2×2 mesh, with the ions' part from the harmonic modes at Γ. One soft mode can dominate that part in a cell.", "known_error": "These weren't themselves checked against measurements. In 356 oxide cells both constants were a median 2% above those of a method in VASP, whose static constant erred by about 25% against measured oxides. That one was 1.6 to 1.8 times too high for five of nine films with much La or Zr, and only 0.4 to 0.6 of the four highest measured constants, those of Nb₂O₅, SrTa₂O₆, LaLuO₃ and a bismuth borate.", "electronic_dielectric_constant": 5.44, "static_dielectric_constant": 23.7, "mean_born_charges_e": {"Al": 2.76, "Hf": 4.58, "La": 4.23, "N": -3.26, "O": -2.67, "Zr": 4.93}}, "run_times": ["r²SCAN+rVV10 relaxation, perturbation theory with a field and Allen–Feldman sums in our DFT code (103 atoms): 907 s on 16 vCPUs (AMD EPYC)."]}